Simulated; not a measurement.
{"formula": "Pd2Pt5Zn2", "space_group": "C2/m", "property": "electric field gradients and quadrupole couplings", "method": {"name": "r²SCAN", "program": "our DFT code", "known_error": "These runs use's own PAW data, which differ from the ground state's."}, "notes": ["The gradients are for atoms at rest. Vzz is the tensor's principal value of largest size. A coupling is the size of eQVzz/h, for the isotope's tabulated quadrupole moment Q (Stone, IAEA, INDC(NDS)-0833, 2021). A site's number counts its element's sites in the structure's order.", "Spin–orbit coupling is left out, which can move the gradients at and beside Pt. In our tests it moved some heavy elements' by next to nothing, and Bi's in Bi₂Se₃ by over half."], "caution": "Some of these results are doubtful; see the notes after them.", "structure": {"cell": {"a": 8.642, "b": 3.921, "c": 8.198, "beta": 106.76}, "sites": [["Pd", "4i", 0.3312, 0, 0.4396], ["Pt", "2a", 0, 0, 0], ["Pt", "4i", 0, 0, 0.6685], ["Pt", "4i", 0.3301, 0, 0.7896], ["Zn", "4i", 0.3401, 0, 0.118]], "relaxed_in": "r²SCAN", "starting_structure": "a calculated one from the Alexandria database"}, "values": {"sites": {"Pd": {"Vzz_1e21_V_per_m2": 1.04, "asymmetry": 0.15, "isotope": "105Pd", "quadrupole_coupling_size_MHz": 16.6, "highest_NQR_line_MHz": 4.95}, "Pt1": {"Vzz_1e21_V_per_m2": 10.5, "asymmetry": 0.83, "Vzz_axis": "at 62° to its shortest bond (to Pt)"}, "Pt2": {"Vzz_1e21_V_per_m2": 2.74, "asymmetry": 0.83, "Vzz_axis": "along b"}, "Pt3": {"Vzz_1e21_V_per_m2": 5.69, "asymmetry": 0.09, "Vzz_axis": "at 18° to its shortest bond (to Zn)"}, "Zn": {"Vzz_1e21_V_per_m2": -1.79, "asymmetry": 0.69, "isotope": "67Zn", "quadrupole_coupling_size_MHz": 5.28, "highest_NQR_line_MHz": 1.47}}}, "ground_state": {"method": "r²SCAN", "program": "our DFT code", "energy_above_hull_meV_per_atom": 30, "magnetic_order": "none"}, "notes_on_the_results": {"notes": ["By Löwdin's projections in our DFT code, Pt1's d orbitals hold 9.13 electrons, and dxy + dx²−y² − (dxz + dyz)/2 − dz² is −0.17, with z along the axis of Vzz; Pt2's d orbitals hold 9.07 electrons, and dxy + dx²−y² − (dxz + dyz)/2 − dz² is −0.07, with z along the axis of Vzz; Pt3's d orbitals hold 9.14 electrons, and dxy + dx²−y² − (dxz + dyz)/2 − dz² is −0.06, with z along the axis of Vzz. These counts move charge from anions to cations, so they compare only between sites with like neighbours, and to about 0.03 electron. A positive imbalance makes Vzz more positive, but uneven p orbitals, which aren't counted, often outweigh it.", "The gradient at Pd, Pt1, Pt2 and Pt3 is what is left of large parts that cancel. In our repeats of gradients over 0.3 × 10²¹ V/m² that passed our other checks, our DFT code's and VASP's sizes differed by over a quarter at 3 of 36 sites of Pd.", "At Pd and Zn, a coarser mesh of k-points may change the gradient by up to a quarter, or by 0.04 × 10²¹ V/m² where it is small.", "We haven't compared a gradient at Pt1, Pt2 and Pt3 with measurement, so the known error doesn't cover it.", "Where the asymmetry is near 1, Vzz's sign and axis say little."]}, "run_times": {"this_property": ["Our DFT code, r²SCAN single point with electric field gradients (9 atoms, 3,072 k-points): 77 s on 16 vCPUs (Intel Xeon).", "Our DFT code, r²SCAN single point with electric field gradients on a coarser k-mesh as a check (9 atoms, 1,512 k-points): 2.4 min on 4 vCPUs (Intel Xeon).", "Our DFT code, r²SCAN single point (9 atoms, 675 k-points): 21 s on 16 vCPUs (AMD EPYC).", "Together these used 36 vCPU-minutes."]}}